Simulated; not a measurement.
{"formula": "Ca2ScHfBi4", "space_group": "P2/m", "property": "optical response and colour of a metal", "method": {"name": "r²SCAN+rVV10", "program": "dft", "known_error": "In our tests on 21 metals, its reflectance near 633 nm missed the measured one by 4 percentage points in the median, but by 19 to 28 in copper, TiN and AuAl₂, and in an earlier test by 38 in VN."}, "notes": ["The spectrum is that of independent particles, without local fields or spin–orbit coupling. The free electrons' damping isn't calculated, but taken as 0.1 eV. The transitions between bands are smeared by 0.1 eV, and their lifetimes, which would smooth peaks and dips, are left out.", "A reflectance is a flat surface's at normal incidence, and the colour is that of its mirror reflection in daylight. They and ε are means over polarisations. The film is free-standing and has that mean ε, and the sunlight is AM1.5G. The sphere is far smaller than the wavelength, and a value for a range is a mean over photon energy. The dip is the lowest clear local minimum from 390 to 750 nm, and its place is only rough.", "The lowest plasmon is taken as the first energy at which ε₁ rises through zero with an ε₂ under 2, or under 5 if that zero is sharp. The strongest peak of energy loss can lie far higher. Over 8 eV ε₁ often grazes zero, so the plasmon can be many eV wide, and another zero could have counted. Its energy hasn't been tested against measurement."], "values": {"unscreened_plasma_energy_of_free_electrons_eV": 2.91, "least_unscreened_plasma_energy_over_polarisations_eV": 2.22, "polarisation_of_plasmon_and_onset": "in the direction in which the crystal conducts best", "lowest_plasmon_eV": 14.22, "interband_onset_eV": null, "reflectance_percent": {"450 nm": 32, "550 nm": 35, "633 nm": 42, "650 nm": 44}, "permittivity_at_633_nm": {"ε1": 1.8, "ε2": 10}, "dip_in_reflectance": {"wavelength_nm": 460, "reflectance_percent": 32}, "interband_ε2": {"0.5 eV": 12, "0.75 eV": 14, "1 eV": 18, "1.25 eV": 19, "1.5 eV": 16, "2 eV": 9.5, "3 eV": 10, "5 eV": 8.3}, "colour_CIELAB": {"L*": 66, "a*": 6, "b*": 4, "C*": 7}, "sunlight_absorbed_by_an_opaque_piece_percent": 57, "daylight_through_a_10_nm_film_percent": 44, "width_of_hyperbolic_range_eV": 0.0, "absorption_of_a_small_sphere_in_water_um2_per_um3": {"400 to 700 nm": 15, "700 to 1350 nm": 6.3}, "mean_interband_ε2_from_800_to_2500_nm": 16}, "structure": {"cell": {"a": 7.441, "b": 4.295, "c": 7.818, "beta": 108.43}, "sites": [["Ca", "1a", 0, 0, 0], ["Ca", "1e", 0.5, 0.5, 0], ["Sc", "1f", 0, 0.5, 0.5], ["Hf", "1g", 0.5, 0, 0.5], ["Bi", "2m", 0.2444, 0, 0.7263], ["Bi", "2n", 0.2601, 0.5, 0.2742]], "relaxed_in": "r²SCAN+rVV10", "starting_structure": "a calculated one from the Alexandria database"}, "ground_state": {"method": "r²SCAN+rVV10", "program": "dft", "energy_above_hull_meV_per_atom": 10, "magnetic_order": "none"}, "notes_on_the_results": {"notes": ["The free electrons' plasma energy is 2.91 eV (3.2 along b, 3.2 along a and 2.2 perpendicular to the ab plane). The plasmon is given for light polarised in the direction in which the crystal conducts best. That polarisation's ε₁ first rises through zero at 0.64 eV, but with an ε₂ of 20 that is too damped to count as a plasmon. The lowest zero that is sharp, or has little loss, is the plasmon at 14.22 eV.", "Up to 8 eV, the mean ε₂ of the transitions between bands has local peaks of 20 at 1.2 eV and 14 at 4.0 eV. For light polarised in the direction in which the crystal conducts best, the ε₂ of the transitions between bands is already over 1 at 0.3 eV, the lowest energy that is looked at, so no onset is given. A clear window, in which it stays under 1 just above the plasmon, is looked for only where the plasmon lies under 5 eV.", "At 633 nm, by axis, ε is −1.6 + 10i along a, −1.1 + 11i along b and 8.1 + 9.4i perpendicular to the ab plane. Depending on the polarisation, the reflectance runs from 35 to 46%, a contrast of 11 points.", "Between 0.5 and 5 eV, a small sphere of it in water absorbs with its most prominent peak at 2.08 eV, where its cross-section for each volume is 17 μm² per μm³ and ε is 0.68 + 8.4i for the polarisation that absorbs most. By 5 eV that cross-section has risen further, to 62. The sphere's plasmon needs ε₁ near −3.5 and a small ε₂.", "From 1.69 eV to 2.06 eV, ε₁ is negative for one polarisation and positive for another, and that is the widest of several such stretches. But to count as hyperbolic it has to be larger in size than ε₂ in both, and no such range is 0.05 eV wide. Within that stretch it comes nearest at 1.92 eV, where ε is −2.2 + 11i along a and 7.9 + 9.4i perpendicular to the ab plane."]}, "run_times": {"this_property": ["r²SCAN+rVV10 single point with independent-particle optics (8 atoms, 250 k-points, 144 bands, k·p interpolation between the k-points): 38 s on 16 vCPUs (AMD EPYC)."]}}